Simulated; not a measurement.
{"formula": "CrV16O41", "space_group": "Pmm2", "property": "relaxed structure and formation energy", "method": {"name": "r²SCAN+U+rVV10 (U = 1 eV on Cr and 1 eV on V)", "program": "dft", "known_error": "On oxides and halides with a U in our tests, it missed measured formation enthalpies by 0.03 eV per atom and volumes by 2% on average. Its competing phases and elements may have used any of our builds. Put on one zero, their energies agreed within 0.13 meV per atom in nine of ten, but about one magnetic run in fifty ended in another state."}, "notes": ["The hull is built from a list of measured and predicted phases of these elements, in the same method. Most of those were relaxed by a learned potential and then loosely by DFT, which in a few left the potential's cell as it was.", "The energies of the metals with a U, and of O₂, F₂ and Cl₂, each have a shift that is fitted to measured formation enthalpies.", "A label such as V1 counts that element's sites, in the structure's order.", "The formation energy is relative to Cr's fitted energy, V's fitted energy and O₂'s fitted energy.", "In our tests on oxides, the gap in r²SCAN with a U missed measured ones by 0.5 eV on average, and was about as often too wide as too narrow.", "r²SCAN+U+rVV10 can choose the wrong magnetic order, or give one to a crystal that really has none."], "caution": "Some of these results are doubtful; see the notes after them.", "values": {"formation_energy_eV_per_atom": -2.228, "energy_above_hull_meV_per_atom": 62, "band_gap_eV": 0.15, "density_g_per_cm3": 3.56, "volume_Å3_per_atom": 12.24, "magnetic_order": "ferromagnetic", "kind_of_order_is_decided_in_this_method": false, "net_moment_μB_per_formula_unit": 4.0, "dimensions_of_bonding": 3, "is_polar": true, "nearest_neighbours_Å": {"Cr–O": 1.55, "V–O": 1.57}, "neighbours": {"Cr": "5 O (1 at 1.55, 2 at 1.86 and 2 at 1.93 Å) [CrO₅ square pyramid]", "V1": "5 O (4 at 1.58 to 1.86 and 1 at 2.27 Å) [distorted VO₅ square pyramid; 1 more O at 2.72 Å]", "V2, V3 and V5": "5 O (1 at 1.57 to 1.58 and 4 at 1.77 to 2.06 Å) [distorted VO₅ square pyramid; more O from 2.72 Å]", "V4": "5 O (1 at 1.58 and 4 at 1.88 to 1.98 Å) [VO₅ square pyramid]", "O1": "1 Cr at 1.55 Å", "O2, O3, O9 and O10": "2 V at 1.76 to 1.78 Å (148 to 155° apart)", "O4": "1 Cr at 1.93 Å and 3 V (2 at 1.98 and 1 at 2.27 Å)", "O5, O7, O11, O12 and O16": "1 V at 1.57 to 1.58 Å", "O6, O13, O14 and O15": "3 V at 1.85 to 2.06 Å", "O8": "1 Cr at 1.86 Å and 2 V at 1.90 Å"}, "shortest_distances_of_other_pairs_Å": {"Cr–V": 2.88, "V–V": 3.02}, "lowest_mixture_of_other_formulas": [{"formula": "V2O5", "space_group": "P4/n", "share_of_atoms": 0.845, "formation_energy_eV_per_atom": -2.272, "structure_is_from": "our own calculations"}, {"formula": "CrVO4", "space_group": "Cmcm", "share_of_atoms": 0.103, "formation_energy_eV_per_atom": -2.353, "structure_is_from": "the Materials Project"}, {"formula": "VO2", "space_group": "P2_1/c", "share_of_atoms": 0.052, "formation_energy_eV_per_atom": -2.473, "structure_is_from": "our own calculations"}], "energy_above_that_mixture_meV_per_atom": 62}, "structure": {"cell": {"a": 11.517, "b": 14.336, "c": 4.299}, "sites": [["Cr", "1a", 0, 0, -0.0038], ["V", "2e", 0.3508, 0, 0.0195], ["V", "2f", 0.3524, 0.5, 0.0152], ["V", "4i", 0.1494, 0.3769, 0.2451], ["V", "4i", 0.1581, 0.1319, 0.2745], ["V", "4i", 0.3519, 0.2522, 0.0266], ["O", "1a", 0, 0, 0.635], ["O", "1c", 0.5, 0, 0.109], ["O", "1d", 0.5, 0.5, 0.1266], ["O", "2e", 0.1588, 0, 0.1365], ["O", "2e", 0.3475, 0, 0.6525], ["O", "2f", 0.1841, 0.5, 0.1327], ["O", "2f", 0.3548, 0.5, 0.6489], ["O", "2g", 0, 0.1212, 0.1496], ["O", "2g", 0, 0.3768, 0.1428], ["O", "2h", 0.5, 0.2465, 0.1397], ["O", "4i", 0.1486, 0.3777, 0.6119], ["O", "4i", 0.1559, 0.1372, 0.6417], ["O", "4i", 0.1842, 0.255, 0.1409], ["O", "4i", 0.3189, 0.1222, 0.1336], ["O", "4i", 0.323, 0.3759, 0.1267], ["O", "4i", 0.3563, 0.2511, 0.6607]], "relaxed_in": "r²SCAN+U+rVV10 (U = 1 eV on Cr and 1 eV on V)", "before_relaxation": {"source": "a calculated one from the Materials Project", "space_group": "Pmm2", "cell": {"a": 11.65, "b": 14.679, "c": 4.609}, "sites": [["Cr", "1a", 0, 0, 0], ["V", "2e", 0.351, 0, 0.0178], ["V", "2f", 0.351, 0.5, 0.0238], ["V", "4i", 0.1496, 0.377, 0.2451], ["V", "4i", 0.1595, 0.1324, 0.2606], ["V", "4i", 0.3506, 0.2518, 0.0265], ["O", "1a", 0, 0, 0.655], ["O", "1c", 0.5, 0, 0.1136], ["O", "1d", 0.5, 0.5, 0.132], ["O", "2e", 0.1589, 0, 0.1367], ["O", "2e", 0.3514, 0, 0.6663], ["O", "2f", 0.1825, 0.5, 0.1408], ["O", "2f", 0.3544, 0.5, 0.674], ["O", "2g", 0, 0.1215, 0.1444], ["O", "2g", 0, 0.3764, 0.1387], ["O", "2h", 0.5, 0.2511, 0.1342], ["O", "4i", 0.1462, 0.3764, 0.595], ["O", "4i", 0.1557, 0.1357, 0.6109], ["O", "4i", 0.1808, 0.2542, 0.1396], ["O", "4i", 0.3181, 0.1262, 0.1319], ["O", "4i", 0.3193, 0.3761, 0.127], ["O", "4i", 0.3553, 0.2514, 0.677]]}}, "notes_on_the_results": {"notes": ["DFT reaches this structure both by itself and after a learned potential has taken the relaxation's first steps. No distortion of lower symmetry was looked for, except any that an order of spins or orbitals brings, so the crystal may be unstable against one.", "Through its 5 O, Cr shares edges with 4 V, and corners with 2 V. Through its 5 O, V1 shares edges with 2 V, and corners with 1 Cr and 3 V (V–O–V 143 to 155°). Through their 5 O, V2, V3 and V5 each share edges with 2 V, and corners with 3 V (V–O–V 141 to 151°). Through its 5 O, V4 shares edges with 1 Cr and 2 V, and corners with 3 V (V–O–V 141 to 146°).", "The strongest bonds, judged by their lengths, form layers, but the longer bonds between those add up to enough for the network to count as three-dimensional. They wouldn't if all were about 0.1 Å longer, so calling it three-dimensional says little about how firmly the layers hold.", "The V₂O₅ in the mixture lies 12 meV per atom below a measured form, which is in space group Pmmn (COD 2020756).", "No other structure of this formula was found to lie lower.", "The magnetic order is undecided, since the lowest states are too close to rank with confidence.", "Occupations of the d shells' natural orbitals, out of 1 for each spin, with U = 1 eV on Cr and 1 eV on V: Cr, majority 0.98, 0.59, 0.49, 0.45, 0.35 and minority 0.37, 0.32 × 2, 0.31, 0.12; V1, majority 0.39, 0.34, 0.33, 0.30, 0.26 and minority 0.39, 0.33 × 2, 0.30, 0.23; V2, 0.39, 0.33 × 3, 0.21 in both spins; V3, majority 0.39, 0.34, 0.33, 0.32, 0.24 and minority 0.39, 0.33, 0.32 × 2, 0.22. Other sites are left out.", "The electrons with a U may settle in several states, and this is the lowest that a search found in this cell.", "Whether the band gap is direct is left open, since the calculated cell is nearly 4 copies of a smaller one, whose bands it folds together."]}, "run_times": {"relaxation_and_ground_state": ["The learned potential PET-OMat, first guess at the structure, which DFT may not use (58 atoms): 16 s on 4 vCPUs (Intel Xeon).", "r²SCAN+U+rVV10 single point, 47 runs: from 10 s (58 atoms, 8 k-points, spin-polarised, light settings) to 8.8 min (116 atoms, 18 k-points, spin-polarised, light settings) on 16 vCPUs, summing to 64 min.", "r²SCAN+U+rVV10 search for the lowest filling of the orbitals, 2 runs (58 atoms, 4 k-points, spin-polarised, light settings): 1.8 to 6.4 min each on 4 vCPUs (Intel Xeon).", "r²SCAN+U+rVV10 search for the lowest filling of the orbitals (58 atoms, 4 k-points, spin-polarised, light settings): 6.0 min on 16 vCPUs (Intel Xeon).", "r²SCAN+U+rVV10 relaxation, 11 runs: from 49 s (58 atoms, 56 k-points, 2 steps) to 16 min (58 atoms, 56 k-points, spin-polarised, 22 steps) on 16 vCPUs, summing to 40 min.", "r²SCAN+U+rVV10 single point with band energies, 2 runs (58 atoms, 56 k-points, spin-polarised): 77 s (bands at 4 k-points) and 2.5 min (bands at 65 k-points) on 16 vCPUs.", "Together these used 31 vCPU-hours."]}}